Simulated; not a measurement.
{"formula": "Sr4P", "space_group": "Pm-3m", "property": "optical response and colour of a metal", "method": {"name": "r²SCAN+rVV10", "program": "dft", "known_error": "In our tests on 21 metals, its reflectance near 633 nm missed the measured one by 4 percentage points in the median, but by 19 to 28 in copper, TiN and AuAl₂, and in an earlier test by 38 in VN."}, "notes": ["The spectrum is that of independent particles, without local fields or spin–orbit coupling. The free electrons' damping isn't calculated, but taken as 0.1 eV. The transitions between bands are smeared by 0.1 eV, and their lifetimes, which would smooth peaks and dips, are left out.", "A reflectance is a flat surface's at normal incidence, and the colour is that of its mirror reflection in daylight. They and ε are means over polarisations. The film is free-standing and has that mean ε, and the sunlight is AM1.5G. The sphere is far smaller than the wavelength, and a value for a range is a mean over photon energy. The dip is the lowest clear local minimum from 390 to 750 nm, and its place is only rough.", "These are the figures of the magnetic order that is given, and can change much with that order. The plasma energy and colour can be far off if the moments are false.", "The lowest plasmon is taken as the first energy at which ε₁ rises through zero with an ε₂ under 2, or under 5 if that zero is sharp. The strongest peak of energy loss can lie far higher."], "caution": "The crystal's structure or ground state is in some doubt; see the notes after the results.", "values": {"unscreened_plasma_energy_of_free_electrons_eV": 1.6, "lowest_plasmon_eV": 4.34, "interband_onset_eV": null, "width_of_clear_window_above_plasmon_eV": 0.0, "reflectance_percent": {"450 nm": 39, "550 nm": 34, "633 nm": 29, "650 nm": 29}, "permittivity_at_633_nm": {"ε1": 1.6, "ε2": 5.9}, "dip_in_reflectance": {"wavelength_nm": 630, "reflectance_percent": 29}, "interband_ε2": {"0.5 eV": 21, "0.75 eV": 21, "1 eV": 15, "1.25 eV": 16, "1.5 eV": 8.2, "2 eV": 6.0, "3 eV": 4.8, "5 eV": 2.0}, "colour_CIELAB": {"L*": 65, "a*": -6, "b*": -7, "C*": 9}, "sunlight_absorbed_by_an_opaque_piece_percent": 58, "daylight_through_a_10_nm_film_percent": 49, "absorption_of_a_small_sphere_in_water_um2_per_um3": {"400 to 700 nm": 32, "700 to 1350 nm": 14}, "mean_interband_ε2_from_800_to_2500_nm": 16}, "structure": {"cell": {"a": 6.08}, "sites": [["Sr", "1a", 0, 0, 0], ["Sr", "3c", 0, 0.5, 0.5], ["P", "1b", 0.5, 0.5, 0.5]], "relaxed_in": "r²SCAN+rVV10", "starting_structure": "a calculated one from the Alexandria database"}, "ground_state": {"method": "r²SCAN+rVV10", "program": "dft", "energy_above_hull_meV_per_atom": 100, "magnetic_order": "ferromagnetic"}, "notes_on_the_results": {"notes": ["The mean ε₁ first rises through zero at 0.53 eV, but with an ε₂ of 21 that is too damped to count as a plasmon. The lowest zero that is sharp, or has little loss, is the plasmon at 4.34 eV.", "Up to 8 eV, the mean ε₂ of the transitions between bands has local peaks of 8.8 at 2.4 eV and 3.2 at 6.6 eV. It is already over 1 at 0.3 eV, the lowest energy that is looked at, so no onset is given. It is over 1 at the plasmon, so no clear window, in which it would stay under 1, opens there.", "Between 0.5 and 5 eV, a small sphere of it in water absorbs with its most prominent peak at 3.96 eV, where its cross-section for each volume is 99 μm² per μm³ and ε is −1.4 + 2.3i. The sphere's plasmon needs ε₁ near −3.5 and a small ε₂.", "The remaining notes are on the crystal's structure and ground state.", "DFT often gives a metal weak moments that the real one lacks, so this one's may not be real."]}, "run_times": {"this_property": ["r²SCAN+rVV10 single point with independent-particle optics (5 atoms, 8×8×8 k-mesh, 103 bands, k·p interpolation between the k-points, spin-polarised): 2.0 min on 4 vCPUs (Intel Xeon)."]}}